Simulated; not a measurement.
{"formula": "SrZr3O4F6", "space_group": "Fm-3m", "property": "relaxed structure and formation energy", "method": {"name": "r²SCAN", "program": "dft", "known_error": "On oxides and halides in our tests, it missed measured formation enthalpies by 0.07 eV per atom and volumes by 1% on average. Its competing phases and elements may have used one too. Put on one zero, their energies agreed within 0.13 meV per atom in nine of ten, but about one magnetic run in fifty ended in another state."}, "notes": ["A learned potential took the relaxation's first steps, and DFT finished it. No distortion of lower symmetry was looked for, except any that an order of spins or orbitals brings, so the crystal may be unstable against one.", "The hull is built from a list of measured and predicted phases of these elements, in the same method. Most of those were relaxed by a learned potential and then loosely by DFT, which in a few left the potential's cell as it was.", "In our tests the cohesive energies of 22 transition metals missed by 0.4 eV per atom on average, and a compound carries its elements' errors in proportion.", "Our list of phases has no other structure of this formula, so none was compared.", "The gap in r²SCAN is typically 20 to 30% too narrow, by our tests."], "values": {"formation_energy_eV_per_atom": -3.995, "energy_above_hull_meV_per_atom": 0, "cohesive_energy_eV_per_atom": 6.53, "band_gap_eV": 5.23, "gap_is_direct": true, "least_direct_gap_eV": 5.23, "density_g_per_cm3": 5.49, "volume_Å3_per_atom": 11.65, "magnetic_order": "none", "dimensions_of_bonding": 3, "is_polar": false, "nearest_neighbours_Å": {"Zr–O": 2.13, "Zr–F": 2.18, "Sr–O": 2.53}, "neighbours": {"Sr": "4 O at 2.53 Å and 12 F at 3.03 Å", "Zr": "4 O at 2.13 Å and 4 F at 2.18 Å [ZrO₄F₄ square antiprism]", "O": "3 Zr at 2.13 Å and 1 Sr at 2.53 Å", "F": "2 Zr at 2.18 Å (159° apart) and 2 Sr at 3.03 Å"}, "shortest_distances_of_other_pairs_Å": {"Zr–Zr": 3.43, "Sr–Zr": 3.88}, "lowest_mixture_of_other_formulas": [{"formula": "SrZrF6", "space_group": "Cmme", "share_of_atoms": 0.571, "formation_energy_eV_per_atom": -4.164, "structure_is_from": "the Materials Project"}, {"formula": "ZrO2", "space_group": "P2_1/c", "share_of_atoms": 0.429, "formation_energy_eV_per_atom": -3.742, "structure_is_from": "the Materials Project"}], "energy_above_that_mixture_meV_per_atom": -11}, "structure": {"cell": {"a": 10.927}, "sites": [["Sr", "8c", 0.25, 0.25, 0.25], ["Zr", "24e", 0.278, 0, 0], ["O", "32f", 0.3839, 0.3839, 0.3839], ["F", "48h", 0, 0.1646, 0.1646]], "relaxed_in": "r²SCAN", "before_relaxation": {"source": "a guess, made by putting other elements into another crystal's structure, and relaxing or resizing it with learned potentials", "space_group": "Fm-3m", "cell": {"a": 10.927}, "sites": [["Sr", "8c", 0.25, 0.25, 0.25], ["Zr", "24e", 0.2781, 0, 0], ["O", "32f", 0.3838, 0.3838, 0.3838], ["F", "48h", 0, 0.1643, 0.1643]]}}, "notes_on_the_results": {"notes": ["Through its 4 O and 12 F, Sr shares faces with 12 Zr, and edges with 6 Sr. Through its 4 O and 4 F, Zr shares faces with 4 Sr, edges with 4 Zr, and corners with 4 Zr.", "The formation energy is relative to fcc Sr (ferromagnetic in r²SCAN, unlike the real metal; the moments lower that metal by about 8 meV per Sr atom), ω-Zr (lower in r²SCAN than its usual form), O₂ molecules and F₂ molecules.", "The relaxed crystal is itself among the listed phases, one built by analogy with a form of PbZr₃O₄F₆.", "No moments survive from a start with parallel spins.", "The band gap is direct, at X. The valence bands are as high at W, to within 0.01 eV."]}, "run_times": {"relaxation_and_ground_state": ["The learned potential PET-MAD, first guess at the structure, which DFT may not use (28 atoms): 13 s on 4 vCPUs (AMD EPYC).", "r²SCAN single point, 2 runs (28 atoms): 13 s (3×3×3 k-mesh, spin-polarised) and 14 s (5×5×5 k-mesh) on 4 vCPUs (AMD EPYC).", "r²SCAN relaxation (28 atoms, 3×3×3 k-mesh, 5 steps): 13 s on 4 vCPUs (AMD EPYC).", "r²SCAN single point with band energies, 2 runs (28 atoms, 3×3×3 k-mesh): 14 s (bands at 13 k-points) and 17 s (bands at 22 k-points) on 4 vCPUs (AMD EPYC).", "Together these used 5.6 vCPU-minutes."]}}